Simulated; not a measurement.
{"material": "amorphous Ba₀.₇Sc₀.₃O₁.₁₅ on GaN", "family": "amorphous insulators on GaN and silicon carbide", "design": {"channel": "GaN", "host": "Ba", "guest": "Sc", "share": 0.3, "nitrogen": 0}, "what": "one cell of amorphous Ba₀.₇Sc₀.₃O₁.₁₅", "formula": "Ba32Sc14O53", "method": "Quenched from the melt with the learned potential PET-MAD, which also gave the vibrations, and relaxed with its cell in r²SCAN (our DFT code). The gap with vibrations is from one snapshot, so its difference from the gap at rest is noisy. A gap is at Γ. It passes over one filled level for every 20 anions, and up to as many empty ones that are spread over fewer than ten atoms. Our DFT code is version 0.2.0, and VASP is version 6.6.1, in our patched build r10. PET-MAD gives forces in two ways, as the gradient of its energy and by a quicker direct prediction, which needn't agree with it. This cell was quenched with the gradient, and the glasses in the method's own check against measurements with the direct forces. The optical permittivity is from r²SCAN in VASP.", "check_against_measurements": {"summary": "Barriers for holes were compared with 18 photoemission values from three groups, mostly of simple oxides on GaN. A change of insulator within one group's values was 0.63 eV off, against 1.03 eV for predicting no change, but among the metal oxides alone it was hardly better than predicting no change. Barriers for electrons failed the same check (1.6 eV off, no better than no change), and oxynitrides, the interface's own dipole and the other properties are unchecked.", "properties": {"barrier for holes": {"bar": "missed, with an error in a change of 0.63 eV, where 0.5 was allowed and predicting no change gives 1.03", "least_change_taken_as_resolved": "0.65 eV"}}, "failed": {"barrier for electrons": "an error in a change of 1.63 eV, against a bar of 0.50 and 1.60 for predicting no change"}}, "known_limit": "Against 12 measured cases on GaN and SiC, ten of this method's conduction edges were within about 0.8 eV, as often high as low. MgO's was about 3 eV too low, and that of an oxide of Al and Ti 1.5 eV too high. So a change in the barrier for electrons between insulators was no better than predicting none.", "caveats": ["By our own rule, a cell is partly crystallised if its cations' strongest Bragg peak is over half a perfect crystal's. Glassy ones have 0.15 to 0.4 of it, and some lie between.", "The hybrid's gaps of these glasses can miss those of real films by about 2 eV either way. Silica's is 9.9 eV against a measured 8.9 (Afanas'ev and Stesmans, 2000), and MgO's barriers on GaN are 2.3 eV for holes and 0.1 for electrons, against a measured 1.2 and 2.8 (Supardan and colleagues, 2019)."], "quench_ps": 14.1, "partly_crystallised": false, "density_g_cm3": 4.806, "optical_permittivity_zz": 3.526, "gap_ev": {"r2scan": 3.234, "hse06": 4.129, "dielectric_dependent_pbe0": 5.128, "dielectric_dependent_pbe0_with_vibrations": 5.052}, "cations": {"Ba": {"anions_around": 5.344, "median_bond_angstrom": 2.698}, "Sc": {"anions_around": 4.357, "median_bond_angstrom": 2.001}}, "largest_force_left_ev_angstrom": 0.066, "structure_from_learned_potential": {"lattice_angstrom": [[12.755, 0.0, 0.0], [0.0, 12.755, 0.0], [0.0, 0.0, 12.755]], "sites_fractional": [["Ba", 0.8733, 0.2237, 0.3089], ["Ba", 0.6643, 0.7952, 0.7611], ["Ba", 0.4287, 0.6679, 0.2252], ["Ba", 0.5246, 0.5611, 0.5934], ["Ba", 0.1694, 0.2932, 0.1913], ["O", 0.2318, 0.8669, 0.908], ["O", 0.2435, 0.731, 0.248], ["Ba", 0.8006, 0.347, 0.9412], ["O", 0.2289, 0.7952, 0.6419], ["O", 0.9715, 0.9795, 0.9682], ["O", 0.5883, 0.3578, 0.0665], ["O", 0.8357, 0.4103, 0.2495], ["O", 0.3165, 0.1564, 0.6281], ["Ba", 0.6691, 0.3863, 0.3779], ["Sc", 0.1486, 0.84, 0.5206], ["O", 0.6526, 0.8813, 0.9561], ["O", 0.507, 0.4701, 0.2859], ["O", 0.3978, 0.9042, 0.2143], ["Ba", 0.4454, 0.9086, 0.0198], ["O", 0.9085, 0.487, 0.8407], ["Sc", 0.6087, 0.3457, 0.7437], ["O", 0.1434, 0.3543, 0.3875], ["Ba", 0.8948, 0.7187, 0.5662], ["O", 0.1128, 0.3901, 0.0195], ["Ba", 0.842, 0.5663, 0.1466], ["O", 0.475, 0.3439, 0.8217], ["Ba", 0.2732, 0.0303, 0.7673], ["Ba", 0.0511, 0.8111, 0.823], ["O", 0.2118, 0.0459, 0.2382], ["O", 0.6648, 0.1932, 0.2737], ["Sc", 0.6606, 0.7569, 0.0449], ["O", 0.8114, 0.0106, 0.4534], ["O", 0.5407, 0.1106, 0.0815], ["Sc", 0.4602, 0.4055, 0.1544], ["O", 0.0384, 0.1503, 0.1417], ["Ba", 0.8697, 0.0983, 0.776], ["Ba", 0.1702, 0.0163, 0.0252], ["Sc", 0.0932, 0.2795, 0.913], ["O", 0.4294, 0.0503, 0.8717], ["O", 0.2543, 0.9147, 0.4313], ["Ba", 0.6753, 0.7039, 0.3808], ["O", 0.8644, 0.7246, 0.7604], ["O", 0.7709, 0.1686, 0.0479], ["Sc", 0.0464, 0.0317, 0.252], ["Ba", 0.1573, 0.5751, 0.0359], ["Ba", 0.309, 0.3336, 0.717], ["Ba", 0.5104, 0.1652, 0.5609], ["O", 0.2096, 0.1756, 0.9134], ["Ba", 0.1968, 0.5941, 0.5864], ["O", 0.7339, 0.7702, 0.1846], ["O", 0.8816, 0.3287, 0.4775], ["Ba", 0.8084, 0.4439, 0.629], ["O", 0.9816, 0.1204, 0.627], ["O", 0.7192, 0.2457, 0.7958], ["O", 0.5703, 0.9897, 0.4662], ["O", 0.66, 0.4857, 0.776], ["O", 0.0775, 0.8732, 0.2418], ["Ba", 0.232, 0.1244, 0.4525], ["Ba", 0.4377, 0.8381, 0.5277], ["Sc", 0.0992, 0.7239, 0.2914], ["O", 0.6966, 0.9928, 0.6997], ["O", 0.3781, 0.5118, 0.0792], ["O", 0.7093, 0.8036, 0.5517], ["O", 0.1077, 0.3494, 0.7715], ["O", 0.4007, 0.2186, 0.4159], ["Ba", 0.0494, 0.2944, 0.5668], ["Ba", 0.4034, 0.2276, 0.9698], ["Ba", 0.9208, 0.8324, 0.1042], ["Sc", 0.6438, 0.2167, 0.1223], ["O", 0.5144, 0.7153, 0.0422], ["O", 0.6028, 0.3524, 0.5861], ["O", 0.8923, 0.0139, 0.1933], ["Sc", 0.8595, 0.6297, 0.8799], ["O", 0.0311, 0.0941, 0.3925], ["O", 0.3679, 0.2821, 0.1739], ["O", 0.0142, 0.507, 0.6201], ["O", 0.7804, 0.565, 0.4693], ["O", 0.4912, 0.6862, 0.4301], ["Ba", 0.5417, 0.5302, 0.9365], ["Ba", 0.345, 0.4008, 0.4003], ["Ba", 0.9707, 0.4858, 0.3876], ["Sc", 0.2583, 0.8952, 0.273], ["O", 0.9736, 0.6863, 0.9663], ["O", 0.0183, 0.621, 0.2134], ["O", 0.0904, 0.7095, 0.4488], ["O", 0.4844, 0.7238, 0.7051], ["O", 0.346, 0.4753, 0.5864], ["O", 0.953, 0.2121, 0.927], ["Ba", 0.625, 0.0696, 0.8836], ["Ba", 0.3249, 0.7196, 0.8132], ["O", 0.0135, 0.8946, 0.5709], ["Ba", 0.4404, 0.1073, 0.2603], ["Sc", 0.9548, 0.0272, 0.5113], ["Ba", 0.7101, 0.9895, 0.2749], ["Sc", 0.0477, 0.4926, 0.7717], ["Sc", 0.698, 0.9572, 0.5483], ["Sc", 0.9176, 0.1053, 0.0501], ["O", 0.732, 0.6332, 0.9747], ["O", 0.1559, 0.6007, 0.8031]]}, "structure_after_r2scan": {"lattice_angstrom": [[12.626, -0.636, -0.376], [-0.636, 12.801, -0.119], [-0.376, -0.119, 12.596]], "sites_fractional": [["Ba", 0.8999, 0.2284, 0.2937], ["Ba", 0.6603, 0.8009, 0.7834], ["Ba", 0.3912, 0.6702, 0.2022], ["Ba", 0.537, 0.5652, 0.6181], ["Ba", 0.1913, 0.3085, 0.1767], ["O", 0.2316, 0.8888, 0.9094], ["O", 0.2033, 0.7226, 0.2201], ["Ba", 0.8643, 0.348, 0.9667], ["O", 0.2651, 0.7915, 0.6157], ["O", 0.9586, 0.9675, 0.9649], ["O", 0.6007, 0.3624, 0.077], ["O", 0.813, 0.3595, 0.1795], ["O", 0.3202, 0.154, 0.6134], ["Ba", 0.6698, 0.3413, 0.4097], ["Sc", 0.1521, 0.8378, 0.5199], ["O", 0.6535, 0.8934, 0.9823], ["O", 0.5732, 0.4779, 0.2927], ["O", 0.3939, 0.8907, 0.2377], ["Ba", 0.4299, 0.9295, 0.0282], ["O", 0.9275, 0.5009, 0.8257], ["Sc", 0.6358, 0.3561, 0.771], ["O", 0.1835, 0.3354, 0.3823], ["Ba", 0.8642, 0.7522, 0.5557], ["O", 0.0918, 0.3958, 0.014], ["Ba", 0.7513, 0.532, 0.1629], ["O", 0.4921, 0.3481, 0.8252], ["Ba", 0.2719, 0.0243, 0.7533], ["Ba", 0.0365, 0.8063, 0.8284], ["O", 0.2127, 0.0373, 0.2185], ["O", 0.6894, 0.1805, 0.2806], ["Sc", 0.6233, 0.7619, 0.0524], ["O", 0.8223, 0.9512, 0.4765], ["O", 0.5553, 0.1214, 0.0887], ["Sc", 0.4882, 0.4037, 0.1698], ["O", 0.042, 0.1523, 0.146], ["Ba", 0.866, 0.1103, 0.7626], ["Ba", 0.1587, 0.037, 0.0105], ["Sc", 0.1067, 0.2894, 0.9025], ["O", 0.4365, 0.0541, 0.8616], ["O", 0.2415, 0.9144, 0.4158], ["Ba", 0.6304, 0.6639, 0.3764], ["O", 0.8352, 0.7113, 0.7493], ["O", 0.7836, 0.1667, 0.0446], ["Sc", 0.0436, 0.0261, 0.2459], ["Ba", 0.0975, 0.5937, 0.0335], ["Ba", 0.3156, 0.3247, 0.7202], ["Ba", 0.524, 0.1579, 0.5964], ["O", 0.2273, 0.2021, 0.9114], ["Ba", 0.2355, 0.5953, 0.5309], ["O", 0.6724, 0.7693, 0.2059], ["O", 0.882, 0.3419, 0.4623], ["Ba", 0.8249, 0.457, 0.6346], ["O", 0.979, 0.1338, 0.615], ["O", 0.7348, 0.2508, 0.8083], ["O", 0.5706, 0.9988, 0.4627], ["O", 0.7003, 0.4986, 0.8114], ["O", 0.0564, 0.8705, 0.2295], ["Ba", 0.2505, 0.1384, 0.4244], ["Ba", 0.4265, 0.8384, 0.4711], ["Sc", 0.0632, 0.727, 0.2797], ["O", 0.6902, 0.991, 0.6999], ["O", 0.4001, 0.4976, 0.097], ["O", 0.6485, 0.7881, 0.556], ["O", 0.1178, 0.3631, 0.7641], ["O", 0.4696, 0.2348, 0.4298], ["Ba", 0.0625, 0.3068, 0.5523], ["Ba", 0.4286, 0.2288, 0.977], ["Ba", 0.8795, 0.8171, 0.0896], ["Sc", 0.6809, 0.2352, 0.1328], ["O", 0.4683, 0.734, 0.0222], ["O", 0.6242, 0.3634, 0.6131], ["O", 0.8866, 0.0088, 0.1887], ["Sc", 0.8255, 0.6127, 0.8675], ["O", 0.0404, 0.0833, 0.3929], ["O", 0.3886, 0.2794, 0.1976], ["O", 0.041, 0.5134, 0.6045], ["O", 0.7876, 0.5745, 0.467], ["O", 0.428, 0.6437, 0.4244], ["Ba", 0.5223, 0.5367, 0.9262], ["Ba", 0.3846, 0.4031, 0.4092], ["Ba", 0.9536, 0.5165, 0.3962], ["Sc", 0.2415, 0.8914, 0.2578], ["O", 0.9472, 0.6905, 0.9596], ["O", 0.9522, 0.6279, 0.213], ["O", 0.0716, 0.7144, 0.4398], ["O", 0.4981, 0.6654, 0.7698], ["O", 0.3529, 0.4683, 0.5971], ["O", 0.9753, 0.1955, 0.9232], ["Ba", 0.638, 0.0753, 0.8994], ["Ba", 0.3262, 0.7359, 0.8183], ["O", 0.04, 0.9031, 0.5936], ["Ba", 0.4734, 0.1104, 0.2742], ["Sc", 0.9699, 0.0185, 0.5166], ["Ba", 0.7111, 0.9749, 0.2719], ["Sc", 0.0674, 0.5077, 0.7615], ["Sc", 0.684, 0.9418, 0.5504], ["Sc", 0.9171, 0.0939, 0.0468], ["O", 0.7116, 0.6577, 0.9833], ["O", 0.1525, 0.6282, 0.8334]]}, "run_times": ["r²SCAN and HSE06 on the channel's crystal in our DFT code (4 atoms): 11 s on 16 vCPUs (Intel Xeon).", "melt and quench of the insulator on the channel with PET-MAD, 10 runs (276 atoms): 623 to 1,453 s each on 16 vCPUs (AMD EPYC, Intel Xeon).", "r²SCAN relaxation of the stack in our DFT code, 10 runs (366 atoms): 510 to 2,183 s each on 16 vCPUs (AMD EPYC, Intel Xeon).", "melt, quench and vibrations of the glass with PET-MAD, on its energy's gradient, 6 runs (99 atoms): 2,671 to 3,011 s each on 4 vCPUs (AMD EPYC).", "r²SCAN relaxation of the glass in our DFT code, 6 runs (99 atoms): 139 to 672 s each on 16 vCPUs (AMD EPYC, Intel Xeon).", "levels of the glass in our DFT code, once with HSE06 and twice with dielectric-dependent PBE0, 6 runs (99 atoms): 360 to 432 s each on 16 vCPUs (AMD EPYC)."]}